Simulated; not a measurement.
{"subject": "A step of wet etching: the Si–N bond of Si(NH₂)₂F–NHSiH₃, attacked in water by H₃PO₄, with 1 further water molecule", "context": "The cluster is a free molecule that stands for one site of silicon nitride, with no lattice to hold it. The etchant is met in hot phosphoric acid. Clusters and etchants are crossed systematically, so this needn't be a workable etch, and one step's rate isn't a film's etch rate.", "cluster_smiles": "N[Si:1](N)(F)[NH:2][SiH3]", "etchant_smiles": "[OH:3]P(O)(O)=O", "numbered_atoms": "1 is the centre, 2 leaves it, and 3 or an atom like it attacks. Protons on N, O, S and halogens are free to move, so the names are of the starting forms.", "total_charge": 0, "method": {"search": "A learned potential (OrbMol-v2), with a correction for the solvent that we fitted to DFT, searched at random for the complexes, intermediates and saddles, with protons passing directly or by way of the other molecules. It kept only paths on which the named etchant breaks the named bond, though a water may bind the centre too, and which leave the cluster's other bonds whole. So an attack by another of the molecules, on another bond or on a capping group may be faster. Most of that search ran on a quicker network that we taught to copy the potential, which then refined the lowest. All structures are closed shells, so no path by way of radicals, or of the solid's own electrons and holes, was searched.", "structures_and_vibrations": "B3LYP-D4 in PySCF, in a C-PCM continuum of water with SMD's radii (but at least 2 Å for metals), then converged the lowest candidates, followed each saddle downhill to both its ends by relaxations in short steps, and gave the vibrations, by differences of its forces. Its basis is def2-SVP on H to F, and def2-TZVP on heavier atoms without the main groups' f functions, with diffuse functions on N, chalcogens and halogens. Every structure, vibration and energy here is from DFT or beyond. ", "energies": "Final energies are single points by PySCF, in the def2-TZVPD basis with density fitting, in SMD's continuum of water at 25 °C, with SMD18's radii for Br and I and at least 2 Å for each metal. Elements past Kr have def2's scalar-relativistic core potentials, and there is no other relativity, no spin–orbit coupling and no counterpoise correction. The second continuum is C-PCM, with 1.2 times the van der Waals radii (1.32 Å for H, and at least 2.4 Å for metals) and no surface tensions. The values in a vacuum are on the same structures. There most ions with two or more negative charges don't bind their last electrons, which only the basis holds in. CCSD(T) is a composite estimate of its basis limit in a vacuum, with ωB97M-V's solvation energy added: Hartree–Fock in quadruple zeta, MP2's correlation extrapolated from triple and quadruple zeta (both by PySCF), and Psi4's DLPNO-CCSD(T) less its local MP2 in triple zeta, with its normal cut-offs, but for a tight one on pairs and looser ones on triples. The bases are jun-cc-pV(n+d)Z for H, B to F and Al to Cl, cc-pwCVnZ for the d block, and aug-cc-pwCVnZ less its highest diffuse shell for the heavier p block, with core potentials from Cu on. The d block's outer cores and the heavier p block's d shells are correlated, and other cores are frozen. On 14 small reactions of ours, the local approximation was 0.014 eV (0.6% of their mean size) from canonical CCSD(T) on average, and at most 0.04 eV (3%), and bound every complex a little too weakly.", "charges_and_bond_orders": "Charges, Wiberg's bond orders (both in intrinsic atomic orbitals) and frontier levels are ωB97M-V's in SMD. Atoms are numbered by their lines in that point's own structure, and angles are in degrees.", "free_energies": "A free energy adds to each method's energy the zero-point and thermal terms of a rigid rotor and harmonic oscillator, with Grimme's free-rotor entropy for soft modes, at 1 mol/L. Each state is the lowest arrangement that was found for it, with no symmetry number or entropy of conformers, so values are for one bond. Changes of conformer and of hydrogen bonds, the moves of protons away from an intermediate's centre or within the reactants' and products' complexes, and a metal's uptake of water are all taken to be fast.", "barriers_and_rates": "The barrier is the largest rise in free energy along the path, from the separate reactants, their complex, or any intermediate that is reached before that rise's top. B3LYP-D4, with estimated thermal terms, judges which minima off the path are so reached. But where such a minimum seemed deep enough to raise the barrier, and its way in lay within about 30 kJ/mol of that top, ωB97M-V at 25 °C settles it for all methods. Every method's barrier is along the path that is lowest by ωB97M-V, which needn't be its own lowest. Rates are Eyring's, with no tunnelling or recrossing. The continuum is that of pure water at 25 °C at every temperature, which is a rough stand-in for a hot or concentrated bath, and its own entropy is counted in the energy. Bringing molecules together costs a gas's entropy here, so a barrier from the separate reactants probably grows too fast with temperature, by roughly 15 kJ/mol in 100 K, and these rates give no reliable activation energy."}, "known_errors": "These calculations missed their check against measurements, in every method. On 31 measured rates of molecules in water, ωB97M-V's barriers are 13 kJ/mol (17%) off on average, which is over a hundredfold in rate. It orders 49 of 53 clearly different pairs of molecules' rates rightly, but its differences are about as far off as the measured ones are large. Against 19 etch rates of Si, Ge and their compounds, each taken as one site's barrier, it's 27 kJ/mol (30%) off, and orders only 16 of 21 clear pairs rightly, so it doesn't predict selectivities. Its 22 activation energies are 30 kJ/mol (51%) too low on average. No molecule tested an oxidation, fluoride's attack on Si, or any bond of Si or Ge but Si–O, and nothing tested HfO₂, ZrO₂, a low-k film or any III–V compound but AlN. For Si–N bonds, ωB97M-V's barriers are 38 kJ/mol (40%) too low on average against six etch rates of silicon nitride, and they wrongly make it faster than silica in dilute HF. In our own tests, three new searches in place of the one, with an earlier and less thorough way of following them up, moved 102 barriers by 4 kJ/mol (6%) on average, 13 of them by over 10, and by at most 26. Converging and vibrating the structures again in a triple-zeta basis on every atom moved 21 smaller cases' barriers by 1.2 kJ/mol (1.4%) on average, and by at most 4. The forces leave out the grid's response. Adding it, on a finer grid, moved 34 structures' free energies by 0.3 kJ/mol on average (0.4% of a typical barrier), and by at most 3.", "separate_reactants": {"about": "The zero of every level is the cluster alone at 1 mol/L, and the etchant together with its waters at 1 mol/L, each in the continuum.", "cluster": {"centre": "Si2", "centre's_charge": 1.85, "centre's_neighbours": [{"atoms": "Si2–N5", "group": "NH(Si), which leaves", "length_ang": 1.715, "bond_order": 0.76, "charge": -1.21, "hydrogen_bonds_accepted": 0}, {"atoms": "Si2–N1", "group": "NH₂", "length_ang": 1.704, "bond_order": 0.82, "charge": -1.06, "hydrogen_bonds_accepted": 0, "angle_from_the_leaving_atom": 121}, {"atoms": "Si2–N3", "group": "NH₂", "length_ang": 1.691, "bond_order": 0.86, "charge": -1.05, "hydrogen_bonds_accepted": 0, "angle_from_the_leaving_atom": 106}, {"atoms": "Si2–F4", "group": "F", "length_ang": 1.635, "bond_order": 0.59, "charge": -0.6, "hydrogen_bonds_accepted": 0, "angle_from_the_leaving_atom": 104}], "highest_filled_eV": -9.524, "lowest_empty_eV": 0.815}, "etchant_with_its_waters": {"molecules": "H₃PO₄ + H₂O", "highest_filled_eV": -11.222}}, "mechanism": "associative: the centre takes a new group, and the bond breaks afterwards", "lowest_path_found": [{"point": "the reactants' complex", "molecules": "Si₂H₉N₃F⁺ + H₂PO₄⁻ + H₂O", "free_energy_at_25_C_kJ_per_mol": {"ωB97M-V": 5.1, "PBE0-D3(BJ)": -5.9, "r²SCAN-D4": -2.9, "LC-ωPBE-D3(BJ)": -0.2, "ωB97M-V in C-PCM": 20.5}, "energy_without_thermal_terms_by_ωB97M-V_kJ_per_mol": -62.9, "centre": "Si2", "centre's_charge": 1.9, "centre's_neighbours": [{"atoms": "Si2–N5", "group": "NH(Si), which leaves", "length_ang": 1.68, "bond_order": 0.87, "charge": -1.2, "hydrogen_bonds_accepted": 0}, {"atoms": "Si2–N1", "group": "NH₃", "length_ang": 1.802, "bond_order": 0.59, "charge": -0.83, "hydrogen_bonds_accepted": 0, "angle_from_the_leaving_atom": 113}, {"atoms": "Si2–N3", "group": "NH₂", "length_ang": 1.694, "bond_order": 0.85, "charge": -1.02, "hydrogen_bonds_accepted": 1, "angle_from_the_leaving_atom": 113}, {"atoms": "Si2–F4", "group": "F", "length_ang": 1.608, "bond_order": 0.64, "charge": -0.57, "hydrogen_bonds_accepted": 0, "angle_from_the_leaving_atom": 108}]}, {"point": "saddle 1", "what": "Between the two ends of its descents, Si2–O11 forms.", "unstable_mode_per_cm": "35i", "that_mode_mostly_changes": ["Si2–O11"], "free_energy_at_25_C_kJ_per_mol": {"ωB97M-V": 10.7, "PBE0-D3(BJ)": 3.2, "r²SCAN-D4": 2.1, "LC-ωPBE-D3(BJ)": 7.8, "ωB97M-V in C-PCM": 17.7}, "energy_without_thermal_terms_by_ωB97M-V_kJ_per_mol": -59.9, "centre": "Si2", "centre's_charge": 1.89, "centre's_neighbours": [{"atoms": "Si2–N5", "group": "NH(Si), which leaves", "length_ang": 1.683, "bond_order": 0.85, "charge": -1.2, "hydrogen_bonds_accepted": 0}, {"atoms": "Si2–N1", "group": "NH₃", "length_ang": 1.824, "bond_order": 0.56, "charge": -0.81, "hydrogen_bonds_accepted": 0, "angle_from_the_leaving_atom": 110}, {"atoms": "Si2–N3", "group": "NH₂", "length_ang": 1.7, "bond_order": 0.83, "charge": -1.02, "hydrogen_bonds_accepted": 1, "angle_from_the_leaving_atom": 124}, {"atoms": "Si2–F4", "group": "F", "length_ang": 1.615, "bond_order": 0.63, "charge": -0.58, "hydrogen_bonds_accepted": 0, "angle_from_the_leaving_atom": 107}, {"atoms": "Si2–O11", "group": "O(P)", "length_ang": 2.816, "bond_order": 0.07, "charge": -1.09, "hydrogen_bonds_accepted": 0, "angle_from_the_leaving_atom": 73}]}, {"point": "intermediate 1", "what": "an adduct", "molecules": "Si₂H₁₁PN₃O₄F + H₂O", "free_energy_at_25_C_kJ_per_mol": {"ωB97M-V": -41.5, "PBE0-D3(BJ)": -44.4, "r²SCAN-D4": -48.1, "LC-ωPBE-D3(BJ)": -45.6, "ωB97M-V in C-PCM": -37.5}, "energy_without_thermal_terms_by_ωB97M-V_kJ_per_mol": -122.9, "centre": "Si2", "centre's_charge": 1.8, "centre's_neighbours": [{"atoms": "Si2–N5", "group": "NH(Si), which leaves", "length_ang": 1.716, "bond_order": 0.8, "charge": -1.18, "hydrogen_bonds_accepted": 0}, {"atoms": "Si2–N1", "group": "NH₂", "length_ang": 1.732, "bond_order": 0.78, "charge": -1.01, "hydrogen_bonds_accepted": 1, "angle_from_the_leaving_atom": 129}, {"atoms": "Si2–N3", "group": "NH₃", "length_ang": 1.978, "bond_order": 0.44, "charge": -0.77, "hydrogen_bonds_accepted": 0, "angle_from_the_leaving_atom": 91}, {"atoms": "Si2–F4", "group": "F", "length_ang": 1.663, "bond_order": 0.55, "charge": -0.59, "hydrogen_bonds_accepted": 1, "angle_from_the_leaving_atom": 118}, {"atoms": "Si2–O7", "group": "O(P)", "length_ang": 1.786, "bond_order": 0.5, "charge": -0.97, "hydrogen_bonds_accepted": 0, "angle_from_the_leaving_atom": 91}]}, {"point": "saddle 2", "what": "Between the two ends of its descents, H22 moves from O12 to N1 and H23 moves from O9 to O12.", "unstable_mode_per_cm": "310i", "that_mode_mostly_changes": ["N1–H22", "O9–H23", "O12–H23", "O12–H22"], "free_energy_at_25_C_kJ_per_mol": {"ωB97M-V": -22.3, "PBE0-D3(BJ)": -33.9, "r²SCAN-D4": -40.7, "LC-ωPBE-D3(BJ)": -32.0, "ωB97M-V in C-PCM": -9.6}, "energy_without_thermal_terms_by_ωB97M-V_kJ_per_mol": -94.6, "centre": "Si2", "centre's_charge": 1.83, "centre's_neighbours": [{"atoms": "Si2–N5", "group": "NH(Si), which leaves", "length_ang": 1.717, "bond_order": 0.81, "charge": -1.18, "hydrogen_bonds_accepted": 0}, {"atoms": "Si2–N1", "group": "NH₂", "length_ang": 1.775, "bond_order": 0.69, "charge": -0.96, "hydrogen_bonds_accepted": 1, "angle_from_the_leaving_atom": 126}, {"atoms": "Si2–N3", "group": "NH₃", "length_ang": 1.995, "bond_order": 0.42, "charge": -0.77, "hydrogen_bonds_accepted": 0, "angle_from_the_leaving_atom": 90}, {"atoms": "Si2–F4", "group": "F", "length_ang": 1.7, "bond_order": 0.5, "charge": -0.63, "hydrogen_bonds_accepted": 0, "angle_from_the_leaving_atom": 92}, {"atoms": "Si2–O10", "group": "O(P)", "length_ang": 1.687, "bond_order": 0.62, "charge": -0.98, "hydrogen_bonds_accepted": 0, "angle_from_the_leaving_atom": 118}], "other_changing_bonds": [{"atoms": "N1–H22", "length_ang": 1.494, "bond_order": 0.27}, {"atoms": "O9–H23", "length_ang": 1.339, "bond_order": 0.31}, {"atoms": "O12–H22", "length_ang": 1.089, "bond_order": 0.57}, {"atoms": "O12–H23", "length_ang": 1.105, "bond_order": 0.53}]}, {"point": "intermediate 2", "what": "an adduct", "molecules": "Si₂H₁₁PN₃O₄F + H₂O", "free_energy_at_25_C_kJ_per_mol": {"ωB97M-V": -68.8, "PBE0-D3(BJ)": -74.7, "r²SCAN-D4": -76.8, "LC-ωPBE-D3(BJ)": -76.9, "ωB97M-V in C-PCM": -59.9}, "energy_without_thermal_terms_by_ωB97M-V_kJ_per_mol": -148.5, "centre": "Si2", "centre's_charge": 1.85, "centre's_neighbours": [{"atoms": "Si2–N5", "group": "NH(Si), which leaves", "length_ang": 1.711, "bond_order": 0.81, "charge": -1.19, "hydrogen_bonds_accepted": 0}, {"atoms": "Si2–N1", "group": "NH₃", "length_ang": 1.942, "bond_order": 0.47, "charge": -0.77, "hydrogen_bonds_accepted": 0, "angle_from_the_leaving_atom": 94}, {"atoms": "Si2–N3", "group": "NH₃", "length_ang": 1.921, "bond_order": 0.49, "charge": -0.77, "hydrogen_bonds_accepted": 0, "angle_from_the_leaving_atom": 93}, {"atoms": "Si2–F4", "group": "F", "length_ang": 1.639, "bond_order": 0.59, "charge": -0.6, "hydrogen_bonds_accepted": 0, "angle_from_the_leaving_atom": 123}, {"atoms": "Si2–O9", "group": "O(P)", "length_ang": 1.667, "bond_order": 0.65, "charge": -0.99, "hydrogen_bonds_accepted": 0, "angle_from_the_leaving_atom": 122}], "imaginary_modes_counted_as_real_per_cm": ["3i"]}, {"point": "saddle 3", "what": "Between the two ends of its descents, Si2–O12 forms.", "unstable_mode_per_cm": "72i", "that_mode_mostly_changes": ["Si2–O12"], "free_energy_at_25_C_kJ_per_mol": {"ωB97M-V": -40.6, "PBE0-D3(BJ)": -42.7, "r²SCAN-D4": -45.8, "LC-ωPBE-D3(BJ)": -47.7, "ωB97M-V in C-PCM": -28.1}, "energy_without_thermal_terms_by_ωB97M-V_kJ_per_mol": -125.3, "centre": "Si2", "centre's_charge": 1.86, "centre's_neighbours": [{"atoms": "Si2–N5", "group": "NH(Si), which leaves", "length_ang": 1.702, "bond_order": 0.81, "charge": -1.19, "hydrogen_bonds_accepted": 0}, {"atoms": "Si2–N1", "group": "NH₃", "length_ang": 1.895, "bond_order": 0.52, "charge": -0.76, "hydrogen_bonds_accepted": 0, "angle_from_the_leaving_atom": 110}, {"atoms": "Si2–N3", "group": "NH₃", "length_ang": 1.89, "bond_order": 0.52, "charge": -0.77, "hydrogen_bonds_accepted": 0, "angle_from_the_leaving_atom": 111}, {"atoms": "Si2–F4", "group": "F", "length_ang": 1.68, "bond_order": 0.54, "charge": -0.63, "hydrogen_bonds_accepted": 0, "angle_from_the_leaving_atom": 100}, {"atoms": "Si2–O9", "group": "O(P)", "length_ang": 1.708, "bond_order": 0.59, "charge": -1.0, "hydrogen_bonds_accepted": 0, "angle_from_the_leaving_atom": 98}, {"atoms": "Si2–O12", "group": "OH₂", "length_ang": 3.025, "bond_order": 0.04, "charge": -0.81, "hydrogen_bonds_accepted": 1, "angle_from_the_leaving_atom": 174}]}, {"point": "intermediate 3", "what": "an adduct", "molecules": "Si₂H₁₃PN₃O₅F", "free_energy_at_25_C_kJ_per_mol": {"ωB97M-V": -64.0, "PBE0-D3(BJ)": -66.3, "r²SCAN-D4": -71.6, "LC-ωPBE-D3(BJ)": -75.2, "ωB97M-V in C-PCM": -52.8}, "energy_without_thermal_terms_by_ωB97M-V_kJ_per_mol": -149.5, "centre": "Si2", "centre's_charge": 1.81, "centre's_neighbours": [{"atoms": "Si2–N5", "group": "NH(Si), which leaves", "length_ang": 1.759, "bond_order": 0.69, "charge": -1.2, "hydrogen_bonds_accepted": 0}, {"atoms": "Si2–N1", "group": "NH₃", "length_ang": 1.939, "bond_order": 0.46, "charge": -0.75, "hydrogen_bonds_accepted": 0, "angle_from_the_leaving_atom": 94}, {"atoms": "Si2–N3", "group": "NH₃", "length_ang": 1.952, "bond_order": 0.46, "charge": -0.75, "hydrogen_bonds_accepted": 0, "angle_from_the_leaving_atom": 94}, {"atoms": "Si2–F4", "group": "F", "length_ang": 1.686, "bond_order": 0.52, "charge": -0.64, "hydrogen_bonds_accepted": 0, "angle_from_the_leaving_atom": 95}, {"atoms": "Si2–O9", "group": "O(P)", "length_ang": 1.736, "bond_order": 0.55, "charge": -0.99, "hydrogen_bonds_accepted": 0, "angle_from_the_leaving_atom": 92}, {"atoms": "Si2–O12", "group": "OH₂", "length_ang": 1.924, "bond_order": 0.4, "charge": -0.71, "hydrogen_bonds_accepted": 0, "angle_from_the_leaving_atom": 179}]}, {"point": "saddle 4", "what": "Between the two ends of its descents, H23 moves from O12 to O11.", "unstable_mode_per_cm": "761i", "that_mode_mostly_changes": ["O12–H23", "O11–H23"], "free_energy_at_25_C_kJ_per_mol": {"ωB97M-V": -73.1, "PBE0-D3(BJ)": -77.3, "r²SCAN-D4": -84.2, "LC-ωPBE-D3(BJ)": -85.1, "ωB97M-V in C-PCM": -67.8}, "energy_without_thermal_terms_by_ωB97M-V_kJ_per_mol": -150.9, "note": "By ωB97M-V, with the thermal terms, it lies under a neighbouring minimum, and so is no barrier from that side.", "centre": "Si2", "centre's_charge": 1.81, "centre's_neighbours": [{"atoms": "Si2–N5", "group": "NH(Si), which leaves", "length_ang": 1.77, "bond_order": 0.67, "charge": -1.2, "hydrogen_bonds_accepted": 0}, {"atoms": "Si2–N1", "group": "NH₃", "length_ang": 1.965, "bond_order": 0.45, "charge": -0.75, "hydrogen_bonds_accepted": 0, "angle_from_the_leaving_atom": 92}, {"atoms": "Si2–N3", "group": "NH₃", "length_ang": 1.944, "bond_order": 0.45, "charge": -0.75, "hydrogen_bonds_accepted": 0, "angle_from_the_leaving_atom": 93}, {"atoms": "Si2–F4", "group": "F", "length_ang": 1.692, "bond_order": 0.51, "charge": -0.64, "hydrogen_bonds_accepted": 0, "angle_from_the_leaving_atom": 94}, {"atoms": "Si2–O9", "group": "O(P)", "length_ang": 1.773, "bond_order": 0.51, "charge": -0.99, "hydrogen_bonds_accepted": 0, "angle_from_the_leaving_atom": 90}, {"atoms": "Si2–O12", "group": "OH", "length_ang": 1.837, "bond_order": 0.48, "charge": -0.78, "hydrogen_bonds_accepted": 1, "angle_from_the_leaving_atom": 177}], "other_changing_bonds": [{"atoms": "O11–H23", "length_ang": 1.2, "bond_order": 0.42}, {"atoms": "O12–H23", "length_ang": 1.215, "bond_order": 0.41}]}, {"point": "intermediate 4", "what": "an adduct", "molecules": "Si₂H₁₃PN₃O₅F", "free_energy_at_25_C_kJ_per_mol": {"ωB97M-V": -74.8, "PBE0-D3(BJ)": -78.1, "r²SCAN-D4": -85.4, "LC-ωPBE-D3(BJ)": -84.5, "ωB97M-V in C-PCM": -71.2}, "energy_without_thermal_terms_by_ωB97M-V_kJ_per_mol": -164.4, "centre": "Si2", "centre's_charge": 1.79, "centre's_neighbours": [{"atoms": "Si2–N5", "group": "NH(Si), which leaves", "length_ang": 1.825, "bond_order": 0.62, "charge": -1.14, "hydrogen_bonds_accepted": 1}, {"atoms": "Si2–N1", "group": "NH₃", "length_ang": 1.961, "bond_order": 0.45, "charge": -0.75, "hydrogen_bonds_accepted": 0, "angle_from_the_leaving_atom": 177}, {"atoms": "Si2–N3", "group": "NH₃", "length_ang": 1.979, "bond_order": 0.44, "charge": -0.76, "hydrogen_bonds_accepted": 0, "angle_from_the_leaving_atom": 93}, {"atoms": "Si2–F4", "group": "F", "length_ang": 1.701, "bond_order": 0.49, "charge": -0.63, "hydrogen_bonds_accepted": 0, "angle_from_the_leaving_atom": 91}, {"atoms": "Si2–O9", "group": "O(P)", "length_ang": 1.8, "bond_order": 0.51, "charge": -0.99, "hydrogen_bonds_accepted": 0, "angle_from_the_leaving_atom": 95}, {"atoms": "Si2–O12", "group": "OH", "length_ang": 1.749, "bond_order": 0.58, "charge": -0.9, "hydrogen_bonds_accepted": 1, "angle_from_the_leaving_atom": 95}]}, {"point": "saddle 5", "what": "Between the two ends of its descents, H22 moves from O7 to N5.", "unstable_mode_per_cm": "675i", "that_mode_mostly_changes": ["N5–H22", "O7–H22"], "free_energy_at_25_C_kJ_per_mol": {"ωB97M-V": -77.2, "PBE0-D3(BJ)": -83.5, "r²SCAN-D4": -92.5, "LC-ωPBE-D3(BJ)": -89.4, "ωB97M-V in C-PCM": -70.7}, "energy_without_thermal_terms_by_ωB97M-V_kJ_per_mol": -160.3, "note": "By ωB97M-V, with the thermal terms, it lies under a neighbouring minimum, and so is no barrier from that side.", "centre": "Si2", "centre's_charge": 1.79, "centre's_neighbours": [{"atoms": "Si2–N5", "group": "NH(Si), which leaves", "length_ang": 1.857, "bond_order": 0.58, "charge": -1.08, "hydrogen_bonds_accepted": 1}, {"atoms": "Si2–N1", "group": "NH₃", "length_ang": 1.952, "bond_order": 0.46, "charge": -0.75, "hydrogen_bonds_accepted": 0, "angle_from_the_leaving_atom": 177}, {"atoms": "Si2–N3", "group": "NH₃", "length_ang": 1.975, "bond_order": 0.45, "charge": -0.76, "hydrogen_bonds_accepted": 0, "angle_from_the_leaving_atom": 92}, {"atoms": "Si2–F4", "group": "F", "length_ang": 1.7, "bond_order": 0.49, "charge": -0.63, "hydrogen_bonds_accepted": 0, "angle_from_the_leaving_atom": 91}, {"atoms": "Si2–O9", "group": "O(P)", "length_ang": 1.782, "bond_order": 0.52, "charge": -0.99, "hydrogen_bonds_accepted": 0, "angle_from_the_leaving_atom": 94}, {"atoms": "Si2–O12", "group": "OH", "length_ang": 1.744, "bond_order": 0.59, "charge": -0.91, "hydrogen_bonds_accepted": 1, "angle_from_the_leaving_atom": 95}], "other_changing_bonds": [{"atoms": "N5–H22", "length_ang": 1.402, "bond_order": 0.33}, {"atoms": "O7–H22", "length_ang": 1.138, "bond_order": 0.5}], "other_imaginary_modes_counted_as_real_per_cm": ["25i"]}, {"point": "intermediate 5", "what": "an adduct", "molecules": "Si₂H₁₃PN₃O₅F", "free_energy_at_25_C_kJ_per_mol": {"ωB97M-V": -95.6, "PBE0-D3(BJ)": -95.8, "r²SCAN-D4": -101.3, "LC-ωPBE-D3(BJ)": -107.3, "ωB97M-V in C-PCM": -78.0}, "energy_without_thermal_terms_by_ωB97M-V_kJ_per_mol": -193.4, "centre": "Si2", "centre's_charge": 1.82, "centre's_neighbours": [{"atoms": "Si2–N5", "group": "NH₂(Si), which leaves", "length_ang": 1.961, "bond_order": 0.45, "charge": -0.92, "hydrogen_bonds_accepted": 0}, {"atoms": "Si2–N1", "group": "NH₃", "length_ang": 1.961, "bond_order": 0.46, "charge": -0.76, "hydrogen_bonds_accepted": 0, "angle_from_the_leaving_atom": 88}, {"atoms": "Si2–N3", "group": "NH₃", "length_ang": 1.93, "bond_order": 0.48, "charge": -0.77, "hydrogen_bonds_accepted": 0, "angle_from_the_leaving_atom": 175}, {"atoms": "Si2–F4", "group": "F", "length_ang": 1.692, "bond_order": 0.51, "charge": -0.64, "hydrogen_bonds_accepted": 0, "angle_from_the_leaving_atom": 88}, {"atoms": "Si2–O9", "group": "O(P)", "length_ang": 1.735, "bond_order": 0.55, "charge": -1.01, "hydrogen_bonds_accepted": 0, "angle_from_the_leaving_atom": 90}, {"atoms": "Si2–O12", "group": "OH", "length_ang": 1.72, "bond_order": 0.61, "charge": -0.9, "hydrogen_bonds_accepted": 1, "angle_from_the_leaving_atom": 91}]}, {"point": "saddle 6", "what": "Between the two ends of its descents, Si2–N5 breaks.", "unstable_mode_per_cm": "61i", "that_mode_mostly_changes": ["Si2–N5"], "free_energy_at_25_C_kJ_per_mol": {"ωB97M-V": -70.3, "PBE0-D3(BJ)": -67.8, "r²SCAN-D4": -78.0, "LC-ωPBE-D3(BJ)": -74.2, "ωB97M-V in C-PCM": -56.8}, "energy_without_thermal_terms_by_ωB97M-V_kJ_per_mol": -149.4, "centre": "Si2", "centre's_charge": 1.89, "centre's_neighbours": [{"atoms": "Si2–N5", "group": "NH₂(Si), which leaves", "length_ang": 3.07, "bond_order": 0.06, "charge": -1.02, "hydrogen_bonds_accepted": 0}, {"atoms": "Si2–N1", "group": "NH₃", "length_ang": 1.913, "bond_order": 0.48, "charge": -0.76, "hydrogen_bonds_accepted": 0, "angle_from_the_leaving_atom": 89}, {"atoms": "Si2–N3", "group": "NH₃", "length_ang": 1.912, "bond_order": 0.5, "charge": -0.77, "hydrogen_bonds_accepted": 0, "angle_from_the_leaving_atom": 83}, {"atoms": "Si2–F4", "group": "F", "length_ang": 1.64, "bond_order": 0.58, "charge": -0.59, "hydrogen_bonds_accepted": 0, "angle_from_the_leaving_atom": 71}, {"atoms": "Si2–O9", "group": "O(P)", "length_ang": 1.663, "bond_order": 0.66, "charge": -1.0, "hydrogen_bonds_accepted": 0, "angle_from_the_leaving_atom": 175}, {"atoms": "Si2–O12", "group": "OH", "length_ang": 1.657, "bond_order": 0.73, "charge": -0.91, "hydrogen_bonds_accepted": 0, "angle_from_the_leaving_atom": 72}], "other_imaginary_modes_counted_as_real_per_cm": ["14i"]}, {"point": "the products' complex", "molecules": "SiH₈PN₂O₅F + SiH₅N", "free_energy_at_25_C_kJ_per_mol": {"ωB97M-V": -94.1, "PBE0-D3(BJ)": -100.2, "r²SCAN-D4": -107.3, "LC-ωPBE-D3(BJ)": -101.9, "ωB97M-V in C-PCM": -79.5}, "energy_without_thermal_terms_by_ωB97M-V_kJ_per_mol": -177.5, "centre": "Si2", "centre's_charge": 1.92, "centre's_neighbours": [{"atoms": "Si2–N5", "group": "NH₂(Si), which leaves", "length_ang": 4.745, "bond_order": 0, "charge": -0.99, "hydrogen_bonds_accepted": 1}, {"atoms": "Si2–N1", "group": "NH₃", "length_ang": 1.924, "bond_order": 0.49, "charge": -0.77, "hydrogen_bonds_accepted": 0}, {"atoms": "Si2–N3", "group": "NH₃", "length_ang": 1.924, "bond_order": 0.47, "charge": -0.76, "hydrogen_bonds_accepted": 0}, {"atoms": "Si2–F4", "group": "F", "length_ang": 1.634, "bond_order": 0.59, "charge": -0.6, "hydrogen_bonds_accepted": 0}, {"atoms": "Si2–O9", "group": "O(P)", "length_ang": 1.646, "bond_order": 0.69, "charge": -1.0, "hydrogen_bonds_accepted": 0}, {"atoms": "Si2–O12", "group": "OH", "length_ang": 1.644, "bond_order": 0.76, "charge": -0.9, "hydrogen_bonds_accepted": 0}]}], "another_path": {"mechanism": "associative: the centre takes a new group, and the bond breaks afterwards", "points": ["the reactants' complex", {"point": "saddle 7", "what": "Between the two ends of its descents, Si2–O12 forms.", "unstable_mode_per_cm": "43i", "that_mode_mostly_changes": ["Si2–O12"], "free_energy_at_25_C_kJ_per_mol": {"ωB97M-V": 16.6, "PBE0-D3(BJ)": 8.1, "r²SCAN-D4": 7.8, "LC-ωPBE-D3(BJ)": 13.1, "ωB97M-V in C-PCM": 26.7}, "energy_without_thermal_terms_by_ωB97M-V_kJ_per_mol": -49.4, "centre": "Si2", "centre's_charge": 1.92, "centre's_neighbours": [{"atoms": "Si2–N5", "group": "NH(Si), which leaves", "length_ang": 1.677, "bond_order": 0.86, "charge": -1.2, "hydrogen_bonds_accepted": 0}, {"atoms": "Si2–N1", "group": "NH₃", "length_ang": 1.824, "bond_order": 0.56, "charge": -0.81, "hydrogen_bonds_accepted": 0, "angle_from_the_leaving_atom": 110}, {"atoms": "Si2–N3", "group": "NH₂", "length_ang": 1.704, "bond_order": 0.82, "charge": -1.02, "hydrogen_bonds_accepted": 1, "angle_from_the_leaving_atom": 119}, {"atoms": "Si2–F4", "group": "F", "length_ang": 1.603, "bond_order": 0.66, "charge": -0.57, "hydrogen_bonds_accepted": 0, "angle_from_the_leaving_atom": 110}, {"atoms": "Si2–O12", "group": "OH₂", "length_ang": 3.276, "bond_order": 0, "charge": -0.82, "hydrogen_bonds_accepted": 0, "angle_from_the_leaving_atom": 67}]}, {"point": "intermediate 6", "what": "an adduct", "molecules": "Si₂H₁₁N₃OF⁺ + H₂PO₄⁻", "free_energy_at_25_C_kJ_per_mol": {"ωB97M-V": -6.2, "PBE0-D3(BJ)": -14.1, "r²SCAN-D4": -17.5, "LC-ωPBE-D3(BJ)": -12.4, "ωB97M-V in C-PCM": 4.4}, "energy_without_thermal_terms_by_ωB97M-V_kJ_per_mol": -87.3, "centre": "Si2", "centre's_charge": 1.83, "centre's_neighbours": [{"atoms": "Si2–N5", "group": "NH(Si), which leaves", "length_ang": 1.709, "bond_order": 0.82, "charge": -1.18, "hydrogen_bonds_accepted": 0}, {"atoms": "Si2–N1", "group": "NH₃", "length_ang": 1.872, "bond_order": 0.52, "charge": -0.78, "hydrogen_bonds_accepted": 0, "angle_from_the_leaving_atom": 115}, {"atoms": "Si2–N3", "group": "NH₂", "length_ang": 1.733, "bond_order": 0.79, "charge": -1.0, "hydrogen_bonds_accepted": 1, "angle_from_the_leaving_atom": 131}, {"atoms": "Si2–F4", "group": "F", "length_ang": 1.692, "bond_order": 0.5, "charge": -0.63, "hydrogen_bonds_accepted": 0, "angle_from_the_leaving_atom": 94}, {"atoms": "Si2–O12", "group": "OH₂", "length_ang": 1.901, "bond_order": 0.41, "charge": -0.72, "hydrogen_bonds_accepted": 0, "angle_from_the_leaving_atom": 90}]}, {"point": "saddle 8", "what": "Between the two ends of its descents, H22 moves from O12 to O7 and H25 moves from O9 to N3.", "unstable_mode_per_cm": "680i", "that_mode_mostly_changes": ["O12–H22", "O7–H22"], "free_energy_at_25_C_kJ_per_mol": {"ωB97M-V": -9.4, "PBE0-D3(BJ)": -20.1, "r²SCAN-D4": -25.3, "LC-ωPBE-D3(BJ)": -17.2, "ωB97M-V in C-PCM": -3.0}, "energy_without_thermal_terms_by_ωB97M-V_kJ_per_mol": -82.2, "note": "By ωB97M-V, with the thermal terms, it lies under a neighbouring minimum, and so is no barrier from that side.", "centre": "Si2", "centre's_charge": 1.83, "centre's_neighbours": [{"atoms": "Si2–N5", "group": "NH(Si), which leaves", "length_ang": 1.715, "bond_order": 0.81, "charge": -1.18, "hydrogen_bonds_accepted": 0}, {"atoms": "Si2–N1", "group": "NH₃", "length_ang": 1.876, "bond_order": 0.52, "charge": -0.78, "hydrogen_bonds_accepted": 0, "angle_from_the_leaving_atom": 116}, {"atoms": "Si2–N3", "group": "NH₂", "length_ang": 1.747, "bond_order": 0.76, "charge": -0.99, "hydrogen_bonds_accepted": 1, "angle_from_the_leaving_atom": 129}, {"atoms": "Si2–F4", "group": "F", "length_ang": 1.71, "bond_order": 0.48, "charge": -0.64, "hydrogen_bonds_accepted": 0, "angle_from_the_leaving_atom": 92}, {"atoms": "Si2–O12", "group": "OH", "length_ang": 1.835, "bond_order": 0.47, "charge": -0.79, "hydrogen_bonds_accepted": 1, "angle_from_the_leaving_atom": 93}], "other_changing_bonds": [{"atoms": "O7–H22", "length_ang": 1.204, "bond_order": 0.42}, {"atoms": "O9–H25", "length_ang": 1.025, "bond_order": 0.67}, {"atoms": "O12–H22", "length_ang": 1.212, "bond_order": 0.41}]}, {"point": "intermediate 7", "what": "an adduct", "molecules": "Si₂H₁₁N₃OF⁺ + H₂PO₄⁻", "free_energy_at_25_C_kJ_per_mol": {"ωB97M-V": -56.7, "PBE0-D3(BJ)": -62.1, "r²SCAN-D4": -65.9, "LC-ωPBE-D3(BJ)": -63.8, "ωB97M-V in C-PCM": -46.4}, "energy_without_thermal_terms_by_ωB97M-V_kJ_per_mol": -144.4, "centre": "Si2", "centre's_charge": 1.85, "centre's_neighbours": [{"atoms": "Si2–N5", "group": "NH(Si), which leaves", "length_ang": 1.708, "bond_order": 0.83, "charge": -1.18, "hydrogen_bonds_accepted": 0}, {"atoms": "Si2–N1", "group": "NH₃", "length_ang": 1.952, "bond_order": 0.46, "charge": -0.78, "hydrogen_bonds_accepted": 0, "angle_from_the_leaving_atom": 92}, {"atoms": "Si2–N3", "group": "NH₃", "length_ang": 1.863, "bond_order": 0.53, "charge": -0.8, "hydrogen_bonds_accepted": 0, "angle_from_the_leaving_atom": 120}, {"atoms": "Si2–F4", "group": "F", "length_ang": 1.698, "bond_order": 0.51, "charge": -0.62, "hydrogen_bonds_accepted": 0, "angle_from_the_leaving_atom": 92}, {"atoms": "Si2–O12", "group": "OH", "length_ang": 1.672, "bond_order": 0.71, "charge": -0.86, "hydrogen_bonds_accepted": 1, "angle_from_the_leaving_atom": 128}]}, {"point": "saddle 9", "what": "Between the two ends of its descents, Si2–O9 forms.", "unstable_mode_per_cm": "75i", "that_mode_mostly_changes": ["Si2–O9"], "free_energy_at_25_C_kJ_per_mol": {"ωB97M-V": -14.2, "PBE0-D3(BJ)": -16.9, "r²SCAN-D4": -22.8, "LC-ωPBE-D3(BJ)": -20.4, "ωB97M-V in C-PCM": -0.8}, "energy_without_thermal_terms_by_ωB97M-V_kJ_per_mol": -105.1, "centre": "Si2", "centre's_charge": 1.83, "centre's_neighbours": [{"atoms": "Si2–N5", "group": "NH(Si), which leaves", "length_ang": 1.747, "bond_order": 0.77, "charge": -1.15, "hydrogen_bonds_accepted": 1}, {"atoms": "Si2–N1", "group": "NH₃", "length_ang": 1.89, "bond_order": 0.53, "charge": -0.77, "hydrogen_bonds_accepted": 0, "angle_from_the_leaving_atom": 152}, {"atoms": "Si2–N3", "group": "NH₃", "length_ang": 1.869, "bond_order": 0.52, "charge": -0.77, "hydrogen_bonds_accepted": 0, "angle_from_the_leaving_atom": 107}, {"atoms": "Si2–F4", "group": "F", "length_ang": 1.689, "bond_order": 0.52, "charge": -0.61, "hydrogen_bonds_accepted": 0, "angle_from_the_leaving_atom": 90}, {"atoms": "Si2–O9", "group": "O(P)", "length_ang": 2.888, "bond_order": 0.07, "charge": -1.1, "hydrogen_bonds_accepted": 1, "angle_from_the_leaving_atom": 87}, {"atoms": "Si2–O12", "group": "OH", "length_ang": 1.709, "bond_order": 0.64, "charge": -0.89, "hydrogen_bonds_accepted": 1, "angle_from_the_leaving_atom": 96}]}, "intermediate 4", "saddle 5", "intermediate 5", "saddle 6", "the products' complex"]}, "ways_into_side_wells": [{"from": "intermediate 2", "to": "an adduct", "point": "saddle 10", "what": "Between the two ends of its descents, Si2–O10 forms.", "unstable_mode_per_cm": "132i", "that_mode_mostly_changes": ["Si2–O10"], "free_energy_at_25_C_kJ_per_mol": {"ωB97M-V": -43.4, "PBE0-D3(BJ)": -43.6, "r²SCAN-D4": -47.1, "LC-ωPBE-D3(BJ)": -49.8, "ωB97M-V in C-PCM": -31.8}, "energy_without_thermal_terms_by_ωB97M-V_kJ_per_mol": -124.6, "centre": "Si2", "centre's_charge": 1.83, "centre's_neighbours": [{"atoms": "Si2–N5", "group": "NH(Si), which leaves", "length_ang": 1.724, "bond_order": 0.73, "charge": -1.21, "hydrogen_bonds_accepted": 0}, {"atoms": "Si2–N1", "group": "NH₃", "length_ang": 1.935, "bond_order": 0.47, "charge": -0.75, "hydrogen_bonds_accepted": 0, "angle_from_the_leaving_atom": 98}, {"atoms": "Si2–N3", "group": "NH₃", "length_ang": 1.923, "bond_order": 0.49, "charge": -0.75, "hydrogen_bonds_accepted": 0, "angle_from_the_leaving_atom": 98}, {"atoms": "Si2–F4", "group": "F", "length_ang": 1.659, "bond_order": 0.56, "charge": -0.61, "hydrogen_bonds_accepted": 0, "angle_from_the_leaving_atom": 105}, {"atoms": "Si2–O9", "group": "O(P)", "length_ang": 1.721, "bond_order": 0.59, "charge": -1.01, "hydrogen_bonds_accepted": 0, "angle_from_the_leaving_atom": 101}, {"atoms": "Si2–O10", "group": "O(P)", "length_ang": 2.418, "bond_order": 0.17, "charge": -1.09, "hydrogen_bonds_accepted": 0, "angle_from_the_leaving_atom": 168}]}, {"from": "an adduct", "to": "an adduct", "point": "saddle 11", "what": "Between the two ends of its descents, H17 moves from O11 to O12 and H23 moves from O12 to N5.", "unstable_mode_per_cm": "661i", "that_mode_mostly_changes": ["O11–H17", "O12–H17", "N5–H23"], "free_energy_at_25_C_kJ_per_mol": {"ωB97M-V": -29.9, "PBE0-D3(BJ)": -41.0, "r²SCAN-D4": -49.4, "LC-ωPBE-D3(BJ)": -45.5, "ωB97M-V in C-PCM": -15.9}, "energy_without_thermal_terms_by_ωB97M-V_kJ_per_mol": -111.0, "centre": "Si2", "centre's_charge": 1.79, "centre's_neighbours": [{"atoms": "Si2–N5", "group": "NH(Si), which leaves", "length_ang": 1.845, "bond_order": 0.6, "charge": -1.1, "hydrogen_bonds_accepted": 1}, {"atoms": "Si2–N1", "group": "NH₃", "length_ang": 1.927, "bond_order": 0.47, "charge": -0.76, "hydrogen_bonds_accepted": 0, "angle_from_the_leaving_atom": 91}, {"atoms": "Si2–N3", "group": "NH₃", "length_ang": 1.987, "bond_order": 0.44, "charge": -0.76, "hydrogen_bonds_accepted": 0, "angle_from_the_leaving_atom": 175}, {"atoms": "Si2–F4", "group": "F", "length_ang": 1.681, "bond_order": 0.52, "charge": -0.63, "hydrogen_bonds_accepted": 0, "angle_from_the_leaving_atom": 93}, {"atoms": "Si2–O9", "group": "O(P)", "length_ang": 1.793, "bond_order": 0.51, "charge": -1.01, "hydrogen_bonds_accepted": 0, "angle_from_the_leaving_atom": 93}, {"atoms": "Si2–O10", "group": "O(P)", "length_ang": 1.805, "bond_order": 0.5, "charge": -1.04, "hydrogen_bonds_accepted": 0, "angle_from_the_leaving_atom": 97}], "other_changing_bonds": [{"atoms": "N5–H23", "length_ang": 1.498, "bond_order": 0.27}, {"atoms": "O11–H17", "length_ang": 1.293, "bond_order": 0.35}, {"atoms": "O12–H17", "length_ang": 1.14, "bond_order": 0.49}, {"atoms": "O12–H23", "length_ang": 1.093, "bond_order": 0.56}]}], "net_reaction": {"about": "That bond's reaction with the neutral reagent, between separate molecules in the continuum with no explicit water, each at 1 mol/L but for water, which is pure. The form of N[Si](N)(F)OP(=O)(O)O that is used has NH₃(Si) and O(P) in place of the named form's NH₂(Si) and OH(P), since none was found that is clearly lower by ωB97M-V. Against eight measured equilibria, ωB97M-V's net reactions are 28 kJ/mol (109%) too favourable for the four in which HF replaces a borate's OH, and 6 (47%) off on average for the rest.", "smiles": "N[Si](N)(F)N[SiH3] + O=P(O)(O)O >> N[SiH3] + N[Si](N)(F)OP(=O)(O)O", "free_energy_at_25_C_kJ_per_mol": {"ωB97M-V": -40.1, "PBE0-D3(BJ)": -42.3, "r²SCAN-D4": -47.0, "LC-ωPBE-D3(BJ)": -41.7, "CCSD(T)": -40.8, "ωB97M-V in C-PCM": -34.5}, "energy_without_thermal_terms_by_ωB97M-V_kJ_per_mol": -51.4}, "other_saddles_or_held_points": {"about": "These are the structures' own B3LYP-D4 energies, with no thermal terms, above the reactants' complex. None is on the paths above.", "list": [{"between": ["the products' complex", "an adduct"], "is_a_saddle": true, "energy_kJ_per_mol": -17.7, "changing_bonds_ang": ["Si–N 3.20"]}, {"between": ["the reactants' complex", "intermediate 2"], "is_a_saddle": true, "energy_kJ_per_mol": 19.9, "changing_bonds_ang": ["Si–O 2.82"]}, {"between": ["intermediate 6", "an adduct"], "is_a_saddle": true, "energy_kJ_per_mol": 42.5, "changing_bonds_ang": ["O–H 2.33"]}]}, "starts_in_the_search": 10370, "series": ["Si–NHSiH₃, with NH₂ or F on the centre, in which what changes is the number of F groups on the centre", "Si(NH₂)₂F–NHSiH₃ with each etchant"], "structures_ang": {"the separate cluster": ["N 1.978 -0.869 -0.623", "Si 0.960 0.347 0.002", "N 0.680 -0.005 1.632", "F 1.819 1.703 -0.305", "N -0.572 0.676 -0.695", "Si -2.114 -0.007 -0.296", "H 1.685 -1.843 -0.571", "H 2.507 -0.700 -1.476", "H 1.382 -0.459 2.212", "H -0.009 0.494 2.191", "H -0.570 1.290 -1.511", "H -3.070 0.368 -1.366", "H -2.635 0.493 1.004", "H -2.042 -1.488 -0.196"], "the reactants' complex": ["N -1.148 -0.516 -0.502", "Si -0.852 0.934 0.525", "N 0.324 0.411 1.627", "F -2.316 1.221 1.125", "N -0.367 2.278 -0.359", "Si -1.272 3.599 -1.061", "O 2.673 -0.546 0.304", "P 2.337 -1.557 -0.905", "O 1.846 -2.908 -0.183", "O 3.621 -1.865 -1.597", "O 1.195 -0.983 -1.712", "O -0.625 -2.877 1.001", "H -1.271 -1.385 0.060", "H -1.952 -0.427 -1.134", "H 0.733 1.111 2.249", "H 0.152 -0.451 2.150", "H 0.642 2.317 -0.535", "H -1.033 4.865 -0.326", "H -0.858 3.785 -2.472", "H -2.707 3.245 -0.987", "H 1.867 -0.183 0.754", "H 0.948 -2.868 0.236", "H -1.102 -3.711 0.863", "H -0.271 -0.710 -1.086", "H -0.562 -2.779 1.965"], "saddle 1": ["N 1.080 0.705 -1.070", "Si -0.688 0.259 -1.142", "N -1.528 1.159 0.030", "F -1.064 0.957 -2.550", "N -0.854 -1.403 -1.352", "Si -1.210 -2.404 -2.730", "O 0.703 0.678 3.146", "P 1.075 -0.483 2.111", "O 1.482 -1.677 3.104", "O 2.248 -0.051 1.264", "O -0.130 -0.940 1.344", "O 0.057 2.834 1.723", "H 1.600 0.283 -1.851", "H 1.223 1.721 -1.140", "H -2.323 1.704 -0.307", "H -1.772 0.658 0.885", "H -0.688 -1.901 -0.471", "H -0.123 -3.391 -2.947", "H -1.336 -1.532 -3.919", "H -2.475 -3.153 -2.527", "H 0.491 1.539 2.672", "H 2.293 -1.514 3.616", "H 0.829 3.192 1.257", "H 1.577 0.397 -0.177", "H -0.468 2.363 1.028"], "intermediate 1": ["N 0.307 -1.393 1.141", "Si 0.221 -0.587 -0.390", "N 1.433 -1.943 -1.166", "F 1.474 0.473 -0.657", "N -0.910 -0.818 -1.659", "Si -2.389 0.051 -1.922", "O -0.776 0.724 0.299", "P -0.681 2.186 0.790", "O -0.016 2.184 2.217", "O 0.328 2.934 -0.200", "O -1.964 2.918 0.822", "O 1.877 0.436 2.604", "H -0.481 -1.250 1.771", "H 0.610 -2.364 1.190", "H 1.018 -2.880 -1.218", "H 1.720 -1.697 -2.120", "H -0.731 -1.555 -2.339", "H -2.175 1.499 -2.163", "H -2.999 -0.535 -3.145", "H -3.361 -0.092 -0.810", "H 0.749 1.536 2.384", "H 2.300 -2.037 -0.625", "H 1.064 2.362 -0.494", "H 1.945 0.186 3.538", "H 1.438 -0.336 2.152"], "saddle 2": ["N -1.573 0.631 -0.090", "Si 0.168 0.450 -0.384", "N 0.467 1.303 1.394", "F -0.124 -0.327 -1.867", "N 1.194 1.610 -1.125", "Si 1.613 1.683 -2.806", "O 1.934 -3.003 1.227", "P 0.641 -2.342 0.897", "O -0.352 -2.238 2.051", "O 0.891 -0.922 0.279", "O -0.104 -3.071 -0.337", "O -2.465 -1.103 1.602", "H -2.132 0.515 -0.938", "H -1.856 1.514 0.340", "H -0.024 0.802 2.142", "H 1.460 1.288 1.648", "H -2.768 -0.629 2.395", "H 2.323 0.469 -3.282", "H 2.528 2.845 -2.964", "H 0.438 1.897 -3.688", "H -0.389 -3.976 -0.131", "H -2.130 -0.357 0.883", "H -1.538 -1.648 1.855", "H 0.165 2.282 1.448", "H 1.631 2.327 -0.548"], "intermediate 2": ["N -1.055 0.263 -1.972", "Si 0.353 0.741 -0.724", "N 1.888 1.215 0.329", "F 0.957 1.691 -1.914", "N -0.739 1.317 0.460", "Si -2.471 1.351 0.633", "O 1.031 -3.267 -1.312", "P 0.277 -2.252 -0.315", "O 0.896 -0.836 -0.750", "O -1.174 -2.290 -0.677", "O 0.685 -2.531 1.102", "O 1.678 -0.528 2.617", "H -1.741 0.996 -2.181", "H -1.546 -0.588 -1.649", "H 2.758 0.979 -0.160", "H 1.896 0.686 1.225", "H 1.290 -1.281 2.098", "H -2.771 2.154 1.840", "H -3.050 -0.007 0.785", "H -3.104 1.972 -0.557", "H -0.637 0.010 -2.874", "H 0.967 -0.240 3.208", "H 1.957 -3.438 -1.070", "H 1.944 2.215 0.552", "H -0.288 1.669 1.306"], "saddle 3": ["N 0.368 1.383 -1.212", "Si 0.866 0.308 0.267", "N 1.753 -1.331 0.583", "F 2.404 0.931 0.009", "N 0.472 1.094 1.724", "Si -1.000 0.929 2.626", "O -2.766 -1.790 0.002", "P -1.802 -0.995 -0.813", "O -0.561 -0.614 0.102", "O -2.446 0.453 -1.188", "O -1.306 -1.542 -2.121", "O 1.367 -1.317 -2.236", "H 0.708 0.967 -2.088", "H 0.781 2.320 -1.150", "H 2.655 -1.222 1.057", "H 1.935 -1.773 -0.332", "H -2.910 0.871 -0.441", "H -0.905 1.852 3.784", "H -2.194 1.295 1.821", "H -1.207 -0.451 3.135", "H -0.653 1.486 -1.309", "H 1.701 -1.129 -3.125", "H 0.389 -1.461 -2.334", "H 1.180 -1.986 1.125", "H 1.171 1.724 2.114"], "intermediate 3": ["N 0.348 1.820 -1.061", "Si 0.858 0.223 -0.086", "N 1.432 -1.495 0.641", "F 2.480 0.649 -0.269", "N 0.671 0.966 1.498", "Si -0.740 0.999 2.472", "O -2.420 -2.241 0.145", "P -1.773 -1.314 -0.827", "O -0.792 -0.314 -0.109", "O -2.955 -0.363 -1.385", "O -1.027 -1.923 -2.005", "O 1.053 -0.564 -1.830", "H 0.281 1.683 -2.074", "H 1.020 2.578 -0.906", "H 2.316 -1.394 1.149", "H 1.572 -2.242 -0.047", "H -2.661 0.268 -2.063", "H -0.410 1.742 3.719", "H -1.896 1.690 1.836", "H -1.223 -0.351 2.874", "H -0.563 2.163 -0.743", "H 1.911 -0.949 -2.066", "H 0.280 -1.221 -2.056", "H 0.746 -1.844 1.316", "H 1.491 1.434 1.878"], "saddle 4": ["N 0.300 1.577 -1.142", "Si 0.943 0.031 -0.113", "N 1.640 -1.572 0.736", "F 2.523 0.590 -0.346", "N 0.727 0.872 1.429", "Si -0.679 0.919 2.405", "O -2.775 -2.030 -0.354", "P -1.840 -1.046 -0.955", "O -0.690 -0.646 0.023", "O -2.600 0.330 -1.319", "O -1.162 -1.433 -2.286", "O 1.091 -0.876 -1.704", "H 0.524 1.552 -2.142", "H 0.712 2.435 -0.766", "H 0.988 -1.927 1.441", "H 2.521 -1.379 1.221", "H -3.188 0.648 -0.614", "H -1.083 -0.405 2.957", "H -0.393 1.808 3.567", "H -1.881 1.470 1.718", "H -0.717 1.688 -1.076", "H 1.695 -0.504 -2.363", "H 0.006 -1.189 -2.152", "H 1.820 -2.337 0.079", "H 1.518 1.423 1.755"], "intermediate 4": ["N -1.104 -0.796 2.031", "Si -0.080 -0.091 0.515", "N 0.811 1.094 1.825", "F 1.065 -1.286 0.908", "N 0.958 0.509 -0.862", "Si 2.575 -0.071 -1.141", "O -0.668 -0.385 -2.770", "P -1.722 -1.088 -1.821", "O -0.977 -1.296 -0.476", "O -2.863 -0.017 -1.519", "O -2.306 -2.303 -2.431", "O -1.335 1.109 0.303", "H -0.564 -0.886 2.898", "H -1.924 -0.221 2.245", "H 1.217 1.918 1.371", "H 1.584 0.621 2.304", "H -2.499 0.614 -0.830", "H 3.153 0.731 -2.253", "H 2.551 -1.494 -1.554", "H 3.487 0.067 0.025", "H -1.450 -1.734 1.811", "H 0.061 0.035 -2.170", "H -1.041 1.998 0.057", "H 0.185 1.455 2.553", "H 0.885 1.517 -1.020"], "saddle 5": ["N -1.105 -0.808 2.037", "Si -0.098 -0.101 0.521", "N 0.819 1.099 1.794", "F 1.067 -1.278 0.907", "N 0.934 0.501 -0.900", "Si 2.559 -0.110 -1.170", "O -0.647 -0.282 -2.708", "P -1.689 -1.058 -1.842", "O -0.981 -1.291 -0.470", "O -2.894 -0.054 -1.522", "O -2.227 -2.286 -2.474", "O -1.341 1.104 0.308", "H -0.632 -0.738 2.943", "H -2.013 -0.344 2.138", "H 1.225 1.919 1.330", "H 1.593 0.631 2.276", "H -2.560 0.596 -0.844", "H 3.138 0.662 -2.300", "H 2.496 -1.538 -1.549", "H 3.451 0.061 0.003", "H -1.297 -1.803 1.891", "H 0.139 0.125 -1.992", "H -1.049 2.000 0.090", "H 0.197 1.472 2.519", "H 0.915 1.522 -0.988"], "intermediate 5": ["N -0.936 -1.654 -0.959", "Si -0.706 0.196 -0.349", "N -2.157 -0.096 0.891", "F -1.842 0.652 -1.516", "N 0.680 0.419 -1.718", "Si 2.402 0.088 -1.250", "O -0.406 -0.453 3.090", "P 0.834 -0.183 2.272", "O 0.488 -0.439 0.738", "O 1.165 1.401 2.306", "O 2.085 -0.918 2.634", "O -0.455 1.798 0.225", "H -0.100 -2.058 -1.393", "H -1.157 -2.285 -0.181", "H -2.726 0.751 0.973", "H -1.766 -0.293 1.834", "H 0.603 1.400 -2.016", "H 2.530 -1.350 -0.956", "H 3.204 0.427 -2.450", "H 2.769 0.972 -0.135", "H -1.693 -1.750 -1.645", "H 0.586 1.859 1.645", "H -1.044 2.479 -0.125", "H -2.805 -0.854 0.656", "H 0.448 -0.107 -2.571"], "saddle 6": ["N -0.531 -0.655 -1.862", "Si 0.376 -0.185 -0.244", "N 1.077 0.490 1.402", "F 0.374 1.356 -0.805", "N -2.168 1.245 0.710", "Si -2.359 2.770 -0.082", "O 2.776 -1.813 1.376", "P 2.804 -1.948 -0.119", "O 1.821 -0.839 -0.744", "O 2.110 -3.346 -0.551", "O 4.097 -1.885 -0.856", "O -0.576 -1.306 0.519", "H -0.596 -1.671 -1.984", "H -0.062 -0.280 -2.693", "H 0.366 0.774 2.083", "H 1.683 1.303 1.254", "H 1.322 -3.569 -0.027", "H -3.632 3.486 0.227", "H -1.245 3.655 0.332", "H -2.330 2.541 -1.547", "H -1.493 -0.297 -1.883", "H 1.667 -0.251 1.824", "H -0.627 -1.317 1.485", "H -2.045 1.248 1.723", "H -2.810 0.493 0.460"], "the products' complex": ["N -1.780 -0.317 0.716", "Si -1.322 1.103 -0.498", "N -0.977 2.609 -1.645", "F -2.464 2.010 0.240", "N 1.762 -2.209 0.927", "Si 1.580 -2.566 -0.779", "O 2.254 0.420 1.292", "P 0.968 1.330 1.511", "O 0.217 1.191 0.080", "O 1.422 2.744 1.675", "O 0.054 0.738 2.552", "O -1.678 0.236 -1.850", "H -1.410 -1.233 0.441", "H -2.789 -0.433 0.854", "H -0.215 2.421 -2.306", "H -0.700 3.439 -1.111", "H 0.936 -2.413 1.497", "H 1.503 -4.020 -1.082", "H 2.748 -1.994 -1.488", "H 0.329 -1.915 -1.226", "H -1.343 -0.092 1.632", "H 2.053 -0.572 1.171", "H -1.918 -0.699 -1.773", "H -1.792 2.877 -2.208", "H 2.563 -2.657 1.381"], "saddle 7": ["N -0.115 -1.653 -0.113", "Si -0.572 -0.322 -1.273", "N -1.523 0.772 -0.376", "F -1.523 -1.108 -2.296", "N 0.799 0.239 -2.058", "Si 1.568 -0.206 -3.560", "O 0.381 -0.469 2.290", "P -0.836 -0.129 3.132", "O -2.133 -0.118 2.205", "O -0.754 1.439 3.528", "O -1.104 -0.968 4.334", "O 1.327 1.517 0.662", "H -0.894 -2.305 0.063", "H 0.150 -1.258 0.841", "H -1.060 1.642 -0.103", "H -2.437 0.996 -0.778", "H 1.301 0.929 -1.486", "H 1.575 0.935 -4.508", "H 0.798 -1.331 -4.136", "H 2.970 -0.622 -3.314", "H 0.675 -2.222 -0.444", "H 1.066 0.843 1.334", "H 2.295 1.534 0.689", "H 0.005 1.656 4.094", "H -1.962 0.210 1.274"], "intermediate 6": ["N -1.108 0.909 -0.480", "Si 0.470 -0.072 -0.710", "N 0.452 -1.635 0.038", "F -0.150 -0.653 -2.174", "N 1.739 0.786 -1.466", "Si 2.026 0.942 -3.172", "O -0.227 -0.164 3.009", "P -1.578 -0.839 2.906", "O -1.466 -2.120 1.963", "O -2.453 0.220 2.031", "O -2.292 -1.219 4.152", "O 1.000 0.611 0.983", "H -1.751 0.791 -1.271", "H -0.915 1.916 -0.403", "H 1.189 -1.824 0.719", "H 0.387 -2.419 -0.610", "H 2.426 1.248 -0.871", "H 0.878 1.564 -3.878", "H 2.318 -0.356 -3.830", "H 3.211 1.823 -3.323", "H -1.636 0.659 0.380", "H 0.490 0.302 1.856", "H 1.196 1.559 1.067", "H -3.376 -0.052 1.892", "H -0.829 -1.975 1.193"], "saddle 8": ["N -1.177 0.962 -0.469", "Si 0.434 0.024 -0.671", "N 0.439 -1.579 0.023", "F -0.184 -0.572 -2.150", "N 1.699 0.862 -1.470", "Si 2.041 0.861 -3.171", "O -0.266 -0.020 2.953", "P -1.578 -0.809 2.881", "O -1.381 -2.075 1.953", "O -2.530 0.188 2.030", "O -2.191 -1.203 4.170", "O 0.864 0.748 0.960", "H -1.801 0.831 -1.272", "H -1.000 1.971 -0.386", "H 1.191 -1.766 0.689", "H 0.397 -2.345 -0.650", "H 2.311 1.453 -0.910", "H 0.944 1.443 -3.984", "H 2.326 -0.497 -3.698", "H 3.252 1.700 -3.360", "H -1.718 0.704 0.378", "H 0.302 0.363 1.963", "H 1.809 0.821 1.165", "H -3.426 -0.154 1.868", "H -0.756 -1.910 1.158"], "intermediate 7": ["N -1.416 -0.856 0.158", "Si 0.513 -0.630 -0.028", "N 0.126 0.494 -1.462", "F 2.165 -0.304 -0.247", "N 0.744 -2.303 -0.285", "Si 2.249 -3.119 -0.594", "O -1.945 1.943 -0.317", "P -1.766 2.938 0.804", "O -1.293 2.150 2.121", "O -2.895 3.830 1.186", "O -0.519 3.907 0.436", "O 0.456 0.181 1.433", "H -1.892 0.064 0.168", "H -1.656 -1.333 1.033", "H -0.660 1.412 1.927", "H -0.249 -0.012 -2.274", "H 0.244 3.434 0.063", "H 3.224 -2.956 0.513", "H 2.894 -2.661 -1.849", "H 1.924 -4.561 -0.727", "H -1.843 -1.402 -0.599", "H -0.605 1.195 -1.180", "H 1.315 0.502 1.748", "H 0.952 1.006 -1.790", "H -0.067 -2.918 -0.239"], "saddle 9": ["N -1.072 -0.757 1.802", "Si 0.167 0.225 0.766", "N 0.906 1.322 2.087", "F 1.213 -1.057 1.104", "N 1.047 0.534 -0.711", "Si 2.617 -0.119 -1.106", "O -0.791 -0.510 -2.729", "P -1.907 -1.282 -1.853", "O -1.202 -1.879 -0.661", "O -2.891 -0.113 -1.330", "O -2.698 -2.145 -2.773", "O -1.170 1.218 0.384", "H -0.648 -1.281 2.574", "H -1.848 -0.199 2.169", "H 0.937 2.305 1.788", "H 1.869 1.053 2.326", "H -2.437 0.452 -0.658", "H 3.073 0.593 -2.327", "H 2.538 -1.568 -1.403", "H 3.625 0.093 -0.037", "H -1.462 -1.444 1.129", "H -0.087 -0.148 -2.138", "H -0.995 1.974 -0.197", "H 0.376 1.312 2.969", "H 0.841 1.421 -1.176"], "saddle 10": ["N 1.110 -0.989 -2.052", "Si 0.091 -0.812 -0.417", "N -0.429 -0.616 1.424", "F 0.827 -2.224 0.048", "N -1.439 -1.297 -1.046", "Si -2.677 -0.298 -1.712", "O 1.069 2.502 1.052", "P 1.396 1.558 -0.190", "O -0.005 0.893 -0.635", "O 2.123 0.303 0.272", "O 1.958 2.407 -1.275", "O 1.069 1.137 3.352", "H 2.116 -0.850 -1.912", "H 0.990 -1.924 -2.453", "H 0.297 -0.252 2.058", "H -0.740 -1.512 1.811", "H 1.037 2.029 1.931", "H -2.222 0.457 -2.910", "H -3.184 0.704 -0.737", "H -3.803 -1.180 -2.111", "H 0.810 -0.318 -2.766", "H 1.959 1.082 3.736", "H 0.503 1.468 4.067", "H -1.222 0.030 1.502", "H -1.636 -2.297 -1.037"], "saddle 11": ["N -2.190 0.496 -0.361", "Si -0.311 0.238 -0.700", "N -0.819 -0.381 -2.518", "F -0.130 1.718 -1.475", "N 0.111 0.950 0.949", "Si 1.629 1.823 1.146", "O 1.288 -2.905 -1.454", "P 1.054 -1.852 -0.426", "O 1.358 -0.365 -0.954", "O -0.477 -1.476 -0.160", "O 1.733 -2.127 0.922", "O 0.529 -0.935 2.656", "H -2.482 1.471 -0.496", "H -2.428 0.250 0.607", "H -1.458 0.259 -3.000", "H 0.017 -0.439 -3.106", "H 1.118 -1.569 1.913", "H 1.445 2.762 2.283", "H 2.710 0.873 1.492", "H 2.046 2.601 -0.043", "H -2.808 -0.076 -0.948", "H -0.276 -1.422 2.899", "H 0.237 -0.121 1.988", "H -1.251 -1.310 -2.532", "H -0.644 1.537 1.316"]}, "run_times": ["search by a learned potential (OrbMol-v2) plus a model of solvation (25 atoms): 505 s on 32 vCPUs (AMD EPYC).", "convergence of saddles, with the descents to their ends, by B3LYP-D4 in C-PCM water, in PySCF, 14 runs (25 atoms): 337 to 1,218 s each on 8 vCPUs (AMD EPYC).", "relaxation of the lowest candidates by B3LYP-D4 in C-PCM water, in PySCF, 12 runs (15 to 25 atoms): 80 to 499 s each on 8 vCPUs (AMD EPYC, Intel Xeon).", "vibrations by B3LYP-D4 in C-PCM water, in PySCF, 23 runs (14 to 25 atoms): 147 to 1,333 s each on 16 vCPUs (AMD EPYC, Intel Xeon).", "def2-TZVPD single points in PySCF, in four functionals in SMD water, and in ωB97M-V also in C-PCM and a vacuum, 28 runs (7 to 25 atoms): 45 to 1,037 s each on 4 vCPUs (AMD EPYC, Intel Xeon).", "search by a learned potential (OrbMol-v2) plus a model of solvation, 6 runs (11 to 15 atoms): 65 to 210 s each on 16 vCPUs (AMD EPYC, Intel Xeon).", "relaxation of the lowest candidates by B3LYP-D4 in C-PCM water, in PySCF, 4 runs (7 to 14 atoms): 19 to 184 s each on 4 vCPUs (AMD EPYC).", "vibrations by B3LYP-D4 in C-PCM water, in PySCF, 3 runs (7 to 11 atoms): 32 to 162 s each on 4 vCPUs (AMD EPYC).", "search by a learned potential (OrbMol-v2) plus a model of solvation, 2 runs (7 to 8 atoms): 22 to 161 s each on 4 vCPUs (AMD EPYC)."]}